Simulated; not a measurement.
{"formula": "Eu5V3O7S6", "space_group": "Pmmn", "property": "magnetic ordering temperature, exchange couplings and magnons", "method": {"name": "r²SCAN+U (U = 5.4 eV on Eu) linear response, with a classical Monte Carlo", "program": "The DFT code and UppASD 6.0.2", "known_error": "Our tests had too few crystals with such spins to give its error."}, "notes": ["These values belong to the calculated collinear order, which may well not be the real one, and another order would have others.", "In our tests on weakly coupled magnets, this response put near neighbours' couplings up to 4 meV too far in favour of the calculated order, which can be more than europium's whole coupling in a salt.", "The spins are turned slightly, with all the electrons free to relax, and the energy is mapped on E = −Σ J e·e over pairs of unit vectors, so a positive J favours parallel spins.", "The response is on a k-mesh of 195 points, with 432 empty bands and a smearing of 0.1 eV.", "The Curie–Weiss temperature is much rougher than an ordering temperature, and can have the wrong sign where couplings compete.", "An element's sites are numbered as they come in the structure.", "The remaining notes are on the crystal's structure and ground state.", "r²SCAN can make the volume of a compound of divalent Eu 5% too small. It also binds trivalent Eu too weakly, by about 0.6 eV for each Eu atom beyond its usual error, in our test against measurement.", "r²SCAN can give a metal moments that are too large, or that the real one lacks, and can choose the wrong order."], "caution": "Some of these results are doubtful; see the notes after them.", "values": {"curie_temperature_K": null}, "structure": {"origin_choice": 2, "cell": {"a": 3.704, "b": 17.667, "c": 10.102}, "sites": [["Eu", "2a", 0.25, 0.25, 0.229], ["Eu", "4e", 0.25, 0.0866, 0.5897], ["Eu", "4e", 0.25, 0.6374, 0.0283], ["V", "2b", 0.25, 0.75, 0.3148], ["V", "4e", 0.25, 0.0566, 0.2481], ["O", "2b", 0.25, 0.75, 0.9014], ["O", "4e", 0.25, 0.1267, 0.1161], ["O", "4e", 0.25, 0.5, 0.3948], ["O", "4e", 0.25, 0.6494, 0.2906], ["S", "2a", 0.25, 0.25, 0.5355], ["S", "2a", 0.25, 0.25, 0.8586], ["S", "4e", 0.25, 0.0144, 0.8525], ["S", "4e", 0.25, 0.6316, 0.6441]], "relaxed_in": "r²SCAN", "starting_structure": "a measured one from the Crystallography Open Database"}, "ground_state": {"method": "r²SCAN", "program": "dft", "energy_above_hull_meV_per_atom": 20, "magnetic_order": "ferromagnetic", "kind_of_order_is_decided_in_this_method": false}, "notes_on_the_results": {"notes": ["None of the figures below is given as a value, since its Eu has the moment of the trivalent ion, whose real orbital moment cancels its spin, so that the real crystal may lack the model's spins on Eu.", "An oxide or a halide without a gap is often a false metal, whose couplings can be far from the real crystal's.", "In this calculation it is a metal. Its spins are Eu1 6.01, Eu2 6.22, Eu3 6.30, V1 0.93 and V2 0.99 μB, as the DFT code shares out the whole cell's spin among its atoms, which gives them much of what they induce around them.", "The chief couplings in meV, each with the first atom's number of such neighbours: Eu1–V2 +0.47 (2 at 3.42 Å); Eu2–V2 −0.12 (1 at 3.49 Å), +0.48 (2 at 3.54 Å); Eu3–V1 +1.90 (1 at 3.51 Å); Eu2–V1 +0.31 (2 at 3.56 Å); Eu3–V2 +0.18 (2 at 3.64 Å); V1–V1 +6.71 (2 at 3.70 Å); V2–V2 +7.20 (2 at 3.70 Å), −3.33 (2 at 7.41 Å); Eu1–V1 +1.39 (2 at 4.97 Å). They are chosen by strength, number and nearness, and the strongest left out is V1–V1 −1.27 (2 at 7.41 Å).", "All of one atom's couplings add up to: Eu1 +6.04, Eu2 +2.42, Eu3 +6.20, V1 +21.0, V2 +9.92 meV. The model fades them out between 7 and 14 Å, and each sum is of the faded ones, though the chief couplings are given whole.", "Cooled in UppASD, the model ends in a spiral or canted state, 0.11 meV per spin below this order. That gain is 2.7% of the cooled state's energy. In that state the V2–V2 pairs at 3.70 Å that are parallel in this order have a mean cosine of +0.67, and the V2–V2 pairs at 7.41 Å that are parallel in this order have a mean cosine of −0.04.", "In a classical Monte Carlo (UppASD) the cooled state orders at 16 K, against 51 K in mean field. That state isn't the collinear order that was calculated. Couplings from small turns may not hold so far from the calculated order, so they suggest only that turning some spins would lower it. Pairs with the small moments of V1 and V2 carry 85% of the couplings. Such moments change their size as they turn, which the model leaves out, so the temperatures are rough. The Curie–Weiss temperature is +12 K.", "The remaining notes are on the crystal's structure and ground state.", "Its Eu has a moment of about 6 μB, which marks it as trivalent, or nearly so. The real trivalent ion has no moment in its ground state, since its orbital moment, which is left out here, cancels its spin. r²SCAN also puts its one empty majority-spin 4f level at or just above the Fermi level, which closes any real gap or makes it far too narrow.", "The magnetic order is undecided, since the lowest states are too close to rank with confidence.", "r²SCAN puts europium's filled 4f states too high, which often closes a gap, and then makes its magnetic order unreliable. In that functional the crystal's electrons nearly fill whole bands, so the real one may well be a semiconductor."]}, "run_times": {"this_property": ["r²SCAN+U single point (42 atoms, 24 k-points, spin-polarised, light settings): 32 s on 16 vCPUs (AMD EPYC).", "r²SCAN+U single point with exchange couplings (42 atoms, 195 k-points, spin-polarised): 7.8 h on 32 vCPUs (Intel Xeon).", "UppASD, classical Heisenberg Monte Carlo temperature scan with the model's ground state (16 spins and 2,184 couplings per cell, supercells of some thousands of spins): 78 s on 16 vCPUs (AMD EPYC).", "Together these used 249 vCPU-hours."]}}